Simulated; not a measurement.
{"formula": "TeSeO", "space_group": "P2_1/m", "property": "surface energy and band edges", "of": {"face": "(0 0 1)", "termination": "Se, with Te at 1.35 Å beneath it as cut"}, "method": {"name": "r²SCAN+rVV10 on a slab, with HSE06 for the band edges that are marked so", "program": "dft", "known_error": "In our tests on ten faces, ionisation energies were on average 0.4 eV off in HSE06 and 0.8 in r²SCAN, and up to 1.1 and 1.7 too low (MgO), and seven faces' affinities 0.3 and 0.4 eV off on average, and up to 0.9 and 1.2; the surface energy is untested."}, "notes": ["Layers, chains or molecules can stay where the learned potential left them, with forces under the limit, so the outer atoms' moves are unsure.", "The cut breaks no bond between nearest neighbours.", "The slab is bare and stoichiometric. A learned potential (PET-OMat) chose its cut and starting positions, from which r²SCAN+rVV10 relaxed it, with its middle held. A reconstruction may have been missed.", "The values leave out spin–orbit coupling.", "The remaining notes are on the crystal's structure and ground state.", "The gap in r²SCAN+rVV10 is typically 20 to 30% too narrow, by our tests."], "values": {"surface_energy_J_per_m2": 0.2, "ionisation_energy_eV": 6.03, "electron_affinity_eV": 4.52, "ionisation_energy_hse06_eV": 6.27, "electron_affinity_hse06_eV": 4.33, "gap_at_face_eV": 1.51, "tensile_surface_stress_averaged_over_directions_N_per_m": 0.4, "outer_atoms_move_out_from_slab_middle_A": {"Se": 0.06}}, "structure": {"cell": {"a": 4.264, "b": 3.704, "c": 7.868, "beta": 96.28}, "sites": [["Te", "2e", 0.0633, 0.25, 0.3232], ["Se", "2e", 0.2778, 0.25, 0.8499], ["O", "2e", 0.7828, 0.25, 0.4998]], "relaxed_in": "r²SCAN+rVV10", "starting_structure": "a calculated one from the Alexandria database", "slab": {"atoms": 18, "thickness_A": 23.5, "surface_cell": {"a": 3.7, "b": 4.26, "gamma": 90.0}}}, "ground_state": {"method": "r²SCAN+rVV10", "program": "dft", "energy_above_hull_meV_per_atom": 82, "magnetic_order": "none"}, "run_times": {"this_property": ["The learned potential PET-OMat, first guess at the structure, which DFT may not use (6 atoms): 7 s on 4 vCPUs (AMD EPYC).", "The learned potential PET-OMat, screening and relaxations of candidate slabs, 3 runs (at most 128 atoms): from 32 s (1 face) to 2.1 min (12 faces) on 16 vCPUs, summing to 3.2 min.", "r²SCAN+rVV10 relaxation in a fixed cell, 6 runs (cell with vacuum): from 9 s (36 atoms, 10 k-points, 2 steps) to 23 s (24 atoms, 10 k-points, 6 steps) on 16 vCPUs, summing to 94 s.", "r²SCAN+rVV10 single point, 8 runs: from 9 s (12 atoms, 12 k-points, cell with vacuum) to 29 s (24 atoms, 8 k-points, cell with vacuum) on 4 vCPUs (Intel Xeon), summing to 2.5 min.", "r²SCAN+rVV10 single point, 4 runs (18 k-points, cell with vacuum): from 8 s to 28 s (both of those: 36 atoms) on 16 vCPUs, summing to 74 s.", "r²SCAN+rVV10 single point with band energies, 3 runs (cell with vacuum): from 12 s (18 atoms, 30 k-points, bands at 39 k-points) to 41 s (36 atoms, 18 k-points, bands at 26 k-points) on 16 vCPUs (Intel Xeon), summing to 94 s.", "r²SCAN+rVV10 single point with band energies, 2 runs (6 atoms, bands at 1 k-point): 11 s (72 k-points) and 11 s (64 k-points) on 4 vCPUs (Intel Xeon).", "HSE06 single point with band energies (6 atoms, 72 k-points, bands at 6 k-points): 12 s on 16 vCPUs (Intel Xeon).", "HSE06 single point, 3 runs (cell with vacuum): from 14 s (12 atoms, 12 k-points) to 85 s (24 atoms, 8 k-points) on 16 vCPUs (Intel Xeon), summing to 2.6 min.", "Together these used 3.0 vCPU-hours.", "These runs were for 3 cuts of its faces together."]}}